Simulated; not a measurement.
{"material": "amorphous Hf₀.₉Zr₀.₁O₂ on monolayer WS₂", "family": "amorphous insulators on monolayer channels", "design": {"channel": "WS2", "host": "Hf", "guest": "Zr", "share": 0.1, "nitrogen": 0}, "what": "one cell of amorphous Hf₀.₉Zr₀.₁O₂", "formula": "Hf30Zr3O66", "method": "Quenched from the melt with the learned potential PET-MAD, which also gave the vibrations, and relaxed with its cell in r²SCAN (our DFT code). The gap with vibrations is from one snapshot, so its difference from the gap at rest is noisy. A gap is at Γ. It passes over one filled level for every 20 anions, and up to as many empty ones that are spread over fewer than ten atoms. The optical permittivity is from r²SCAN in VASP.", "check_against_measurements": {"summary": "This method failed its check, against 20 barriers for holes by photoemission on MoS₂ and WS₂ of one or more layers. A change of insulator was 1.31 eV off (root mean square), where 0.5 was allowed and predicting no change gives 1.28. The values were 1.0 eV off, and the worst, one each of TiO₂ and ZnO, 2.5 eV. Three changes of channel on silica were 0.95 eV off, against 0.57. Six conduction edges by internal photoemission were from 0.4 eV too low to 1.4 eV too high. These figures are from before hydrogen was tethered to the anions in the melt. The channel's gap, which the barrier for electrons subtracts, is unchecked, as are the density, the permittivity and the bonds.", "properties": {}}, "caveats": ["By our own rule, a cell is partly crystallised if its cations' strongest Bragg peak is over half a perfect crystal's. Glassy ones have 0.15 to 0.4 of it, and some lie between.", "The hybrid's gaps of these glasses can miss those of real films by about 2 eV either way. Silica's is 9.9 eV against a measured 8.9 (Afanas'ev and Stesmans, 2000)."], "quench_ps": 13.8, "partly_crystallised": false, "density_g_cm3": 8.339, "optical_permittivity_zz": 3.982, "gap_ev": {"r2scan": 4.533, "hse06": 5.611, "dielectric_dependent_pbe0": 6.381, "dielectric_dependent_pbe0_with_vibrations": 6.204}, "cations": {"Hf": {"anions_around": 6.167, "median_bond_angstrom": 2.105}, "Zr": {"anions_around": 7.0, "median_bond_angstrom": 2.169}}, "largest_force_left_ev_angstrom": 0.026, "structure_from_learned_potential": {"lattice_angstrom": [[10.992, 0.0, 0.0], [0.0, 10.992, 0.0], [0.0, 0.0, 10.992]], "sites_fractional": [["O", 0.2066, 0.7015, 0.3886], ["Hf", 0.4472, 0.3799, 0.8611], ["Hf", 0.5396, 0.945, 0.5401], ["O", 0.9986, 0.6578, 0.6195], ["O", 0.0437, 0.1296, 0.8907], ["O", 0.185, 0.3234, 0.9209], ["O", 0.5948, 0.3368, 0.9865], ["Hf", 0.5385, 0.8453, 0.1839], ["O", 0.1129, 0.9096, 0.7941], ["O", 0.9092, 0.9136, 0.9936], ["Hf", 0.0975, 0.7995, 0.4885], ["O", 0.3916, 0.3026, 0.6946], ["O", 0.9261, 0.7005, 0.9192], ["O", 0.1769, 0.4291, 0.1668], ["O", 0.5227, 0.6633, 0.2386], ["Hf", 0.5585, 0.2779, 0.3791], ["O", 0.6141, 0.4264, 0.2902], ["O", 0.3637, 0.5368, 0.7344], ["Hf", 0.7785, 0.1295, 0.5679], ["O", 0.713, 0.6911, 0.8273], ["O", 0.1706, 0.1843, 0.5368], ["Hf", 0.7092, 0.4072, 0.6518], ["O", 0.9762, 0.207, 0.2506], ["O", 0.4307, 0.7796, 0.7965], ["Hf", 0.537, 0.1813, 0.0877], ["O", 0.5709, 0.4019, 0.5321], ["O", 0.0535, 0.5005, 0.8028], ["O", 0.7324, 0.9616, 0.5237], ["Hf", 0.0638, 0.0965, 0.3903], ["O", 0.411, 0.2081, 0.9411], ["Hf", 0.7607, 0.4066, 0.9975], ["Zr", 0.5485, 0.6627, 0.7165], ["O", 0.9492, 0.1727, 0.5219], ["O", 0.7107, 0.2365, 0.692], ["O", 0.8055, 0.3403, 0.1619], ["O", 0.8708, 0.056, 0.7309], ["O", 0.6054, 0.1461, 0.2578], ["Hf", 0.7717, 0.8625, 0.3658], ["O", 0.3443, 0.4848, 0.366], ["O", 0.739, 0.5807, 0.0638], ["O", 0.2446, 0.0925, 0.7335], ["Hf", 0.2724, 0.3198, 0.29], ["Hf", 0.2983, 0.9049, 0.7261], ["O", 0.0659, 0.9679, 0.55], ["O", 0.2176, 0.7593, 0.6361], ["Hf", 0.2282, 0.9463, 0.2032], ["Hf", 0.3783, 0.6611, 0.3633], ["O", 0.3611, 0.4817, 0.9782], ["Hf", 0.1887, 0.5999, 0.7193], ["Zr", 0.0516, 0.0834, 0.6918], ["O", 0.0969, 0.3615, 0.3705], ["Hf", 0.7929, 0.1619, 0.239], ["O", 0.4274, 0.2742, 0.2071], ["O", 0.8904, 0.4263, 0.5533], ["Hf", 0.3553, 0.1533, 0.5896], ["O", 0.3482, 0.9617, 0.5461], ["O", 0.7268, 0.1139, 0.0707], ["O", 0.7523, 0.5943, 0.6251], ["O", 0.5361, 0.1315, 0.5174], ["O", 0.7312, 0.8104, 0.183], ["Hf", 0.1856, 0.492, 0.9947], ["Hf", 0.0576, 0.3476, 0.5471], ["O", 0.8837, 0.5243, 0.3064], ["Hf", 0.7573, 0.779, 0.9857], ["O", 0.7413, 0.2333, 0.4149], ["Hf", 0.8825, 0.6099, 0.7674], ["O", 0.3733, 0.2839, 0.4526], ["Hf", 0.0013, 0.3232, 0.8743], ["Hf", 0.8672, 0.6011, 0.4764], ["O", 0.4429, 0.627, 0.5302], ["Hf", 0.2402, 0.1324, 0.9247], ["Hf", 0.5084, 0.9231, 0.8974], ["Hf", 0.6876, 0.5758, 0.2431], ["O", 0.583, 0.8933, 0.3603], ["O", 0.1474, 0.8288, 0.0992], ["O", 0.9861, 0.4367, 0.0322], ["O", 0.1947, 0.4655, 0.5859], ["Hf", 0.0684, 0.8178, 0.9434], ["O", 0.4956, 0.0001, 0.0761], ["O", 0.5852, 0.4722, 0.7733], ["Hf", 0.8373, 0.0638, 0.9168], ["O", 0.6964, 0.943, 0.8948], ["O", 0.7206, 0.6749, 0.3957], ["O", 0.5667, 0.7829, 0.0096], ["O", 0.0323, 0.2711, 0.7085], ["Hf", 0.3876, 0.449, 0.5593], ["O", 0.3255, 0.9598, 0.9063], ["O", 0.9278, 0.7705, 0.4238], ["O", 0.8654, 0.0123, 0.3186], ["O", 0.8267, 0.4449, 0.8189], ["O", 0.5939, 0.7929, 0.6127], ["O", 0.2207, 0.1392, 0.3067], ["O", 0.8451, 0.2497, 0.9312], ["Zr", 0.9833, 0.3927, 0.218], ["O", 0.2107, 0.0803, 0.0861], ["O", 0.179, 0.6633, 0.9021], ["O", 0.109, 0.926, 0.3355], ["O", 0.4824, 0.0013, 0.7246], ["O", 0.3677, 0.8389, 0.2527]]}, "structure_after_r2scan": {"lattice_angstrom": [[10.84, 0.2, 0.035], [0.2, 11.117, 0.375], [0.035, 0.375, 11.062]], "sites_fractional": [["O", 0.2066, 0.7342, 0.3827], ["Hf", 0.4479, 0.378, 0.8611], ["Hf", 0.543, 0.9526, 0.5132], ["O", 0.0042, 0.6601, 0.6248], ["O", 0.0384, 0.1188, 0.8959], ["O", 0.1722, 0.3022, 0.9491], ["O", 0.5915, 0.336, 0.986], ["Hf", 0.5366, 0.8451, 0.1731], ["O", 0.1106, 0.9064, 0.7965], ["O", 0.9056, 0.9041, 0.9907], ["Hf", 0.0962, 0.812, 0.4982], ["O", 0.3986, 0.3072, 0.7], ["O", 0.9246, 0.6964, 0.9136], ["O", 0.1651, 0.4375, 0.1692], ["O", 0.5221, 0.6643, 0.2398], ["Hf", 0.5656, 0.2843, 0.3771], ["O", 0.6196, 0.4344, 0.2911], ["O", 0.368, 0.539, 0.7294], ["Hf", 0.7763, 0.1263, 0.5689], ["O", 0.7108, 0.6972, 0.8195], ["O", 0.1822, 0.1957, 0.5473], ["Hf", 0.7167, 0.4093, 0.6529], ["O", 0.9751, 0.203, 0.2658], ["O", 0.4344, 0.7868, 0.7895], ["Hf", 0.5338, 0.1809, 0.0911], ["O", 0.5813, 0.4035, 0.5305], ["O", 0.0677, 0.4884, 0.813], ["O", 0.7412, 0.9662, 0.5], ["Hf", 0.0919, 0.1178, 0.3993], ["O", 0.4029, 0.2041, 0.9476], ["Hf", 0.7595, 0.4066, 0.9974], ["Zr", 0.5498, 0.6695, 0.7093], ["O", 0.9533, 0.1616, 0.5285], ["O", 0.7196, 0.2387, 0.6904], ["O", 0.8015, 0.3368, 0.1627], ["O", 0.8685, 0.0481, 0.7347], ["O", 0.6035, 0.1473, 0.264], ["Hf", 0.7728, 0.8604, 0.3536], ["O", 0.3409, 0.5008, 0.3719], ["O", 0.7366, 0.5785, 0.057], ["O", 0.2424, 0.0976, 0.7472], ["Hf", 0.2812, 0.3399, 0.2933], ["Hf", 0.2927, 0.9075, 0.723], ["O", 0.1032, 0.9729, 0.5659], ["O", 0.2248, 0.7613, 0.6354], ["Hf", 0.1926, 0.8914, 0.209], ["Hf", 0.3825, 0.6701, 0.3635], ["O", 0.3456, 0.4688, 0.9684], ["Hf", 0.1902, 0.5998, 0.7187], ["Zr", 0.0506, 0.0838, 0.6973], ["O", 0.0932, 0.3601, 0.376], ["Hf", 0.7918, 0.1564, 0.2359], ["O", 0.4354, 0.2941, 0.2092], ["O", 0.8947, 0.4296, 0.553], ["Hf", 0.3705, 0.1578, 0.6093], ["O", 0.3566, 0.9767, 0.5457], ["O", 0.7176, 0.1166, 0.069], ["O", 0.7547, 0.5999, 0.6217], ["O", 0.5539, 0.1351, 0.527], ["O", 0.7285, 0.7934, 0.1741], ["Hf", 0.1685, 0.4843, 0.9903], ["Hf", 0.0699, 0.3532, 0.5543], ["O", 0.8831, 0.5251, 0.3038], ["Hf", 0.7549, 0.7762, 0.9808], ["O", 0.7496, 0.2272, 0.4082], ["Hf", 0.8776, 0.6142, 0.7654], ["O", 0.3842, 0.2934, 0.4595], ["Hf", 0.9999, 0.3138, 0.8779], ["Hf", 0.8709, 0.6035, 0.4717], ["O", 0.4519, 0.6316, 0.5278], ["Hf", 0.2337, 0.1163, 0.9407], ["Hf", 0.503, 0.9295, 0.8932], ["Hf", 0.6943, 0.5812, 0.2385], ["O", 0.5789, 0.8941, 0.3467], ["O", 0.1206, 0.7755, 0.1113], ["O", 0.9734, 0.4276, 0.0312], ["O", 0.1975, 0.4718, 0.5863], ["Hf", 0.0648, 0.8052, 0.9435], ["O", 0.4974, 0.0025, 0.0693], ["O", 0.5886, 0.4744, 0.7698], ["Hf", 0.833, 0.0623, 0.9187], ["O", 0.6932, 0.9471, 0.8951], ["O", 0.7224, 0.6745, 0.3908], ["O", 0.5622, 0.7829, 0.005], ["O", 0.0244, 0.27, 0.7115], ["Hf", 0.398, 0.4529, 0.5602], ["O", 0.317, 0.9461, 0.9103], ["O", 0.93, 0.7734, 0.4257], ["O", 0.8518, 0.9896, 0.2642], ["O", 0.8315, 0.4477, 0.8179], ["O", 0.5925, 0.8065, 0.6046], ["O", 0.2356, 0.1695, 0.3069], ["O", 0.84, 0.2475, 0.9335], ["Zr", 0.9776, 0.3876, 0.2223], ["O", 0.193, 0.0333, 0.0969], ["O", 0.1762, 0.6592, 0.8942], ["O", 0.0947, 0.947, 0.3475], ["O", 0.4712, 0.02, 0.7289], ["O", 0.3643, 0.835, 0.2401]]}, "run_times": ["r²SCAN and HSE06 on the channel in our DFT code, 2 runs (3 to 12 atoms): 22 to 28 s each on 16 vCPUs (AMD EPYC, Intel Xeon).", "melt, quench and vibrations of the glass with PET-MAD, 6 runs (99 atoms): 1,699 to 2,197 s each on 4 vCPUs (AMD EPYC).", "r²SCAN relaxation of the glass in our DFT code, 6 runs (99 atoms): 256 to 1,039 s each on 16 vCPUs (AMD EPYC, Intel Xeon).", "levels of the glass in our DFT code, once with HSE06 and twice with dielectric-dependent PBE0, 6 runs (99 atoms): 452 to 1,726 s each on 16 vCPUs (AMD EPYC, Intel Xeon).", "melt and quench of the film with PET-MAD, 16 runs (123 atoms): 655 to 2,129 s each on 4 vCPUs (AMD EPYC, Intel Xeon).", "relaxation of the sheet on the film with PET-MAD and D3, 16 runs (159 atoms): 345 to 742 s each on 4 vCPUs (AMD EPYC, Intel Xeon).", "r²SCAN+rVV10 relaxation of the stack in our DFT code, 16 runs (159 atoms): 82 to 187 s each on 16 vCPUs (AMD EPYC, Intel Xeon)."]}